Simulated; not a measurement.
{"step": "MoO2(acac)2* → MoO2(acac)* + acac*", "covered_by": "H*, 8 in the cell, or 4.6 a nm²", "abbreviations": {"acac": "acetylacetonate, C5H7O2"}, "face": "Mo(110)", "about": "Part of a network of reactions for the thermal atomic layer deposition of Mo on itself. The slab was cut from the crystal at rev-vdW-DF2's lattice (a = 3.149 Å), and is 6.7 Å thick, with its lowest 50% of atoms held. In rev-vdW-DF2's tests of this slab with Cl, CO and an adatom, a finer k-mesh than the energies' moved an energy of adsorption by up to 0.03 eV (1.5%), a wider cell (where the site was the same) by 0.02 eV (0.8%), and more held layers by 0.02 eV (0.9%), where the percentages are of those energies' mean size. ", "method": "Plane-wave PAW DFT in our DFT code. rev-vdW-DF2 made the structures and vibrations, from starts that learned potentials proposed, and r²SCAN+rVV10, optB88-vdW and RPBE are single points on those structures. optB88-vdW is close kin to rev-vdW-DF2, so their agreement shows little. RPBE has no dispersion, so it binds large fragments too weakly, to the slab and to each other. A star marks what is adsorbed. Energies are electronic, with no zero-point energy unless they say so. PET-MAD ran with D3 dispersion. The slab is Mo100, with its lowest 50 atoms held, in a cell of 1.75 nm² by 27.5 Å, with a dipole correction. Its k-mesh is 2×2 shifted for structures and 3×3 for energies, which are extrapolated from a Gaussian smearing of 0.2 eV. Each energy had a search for lower electronic states. rev-vdW-DF2's also tested for a magnet, and the other methods have spin only where it found one. In a bond or a structure the slab's atoms are marked (s) and the layer's (l), and z is from the slab's highest atom under the layer alone. Atoms count as bonded within 1.22 times the sum of their covalent radii plus 0.1 Å, and hollows of different stacking aren't told apart. Wavenumbers are with the slab held still, so by the reduced mass the stretch of a bond to one of its atoms is too low, by up to about half where that atom is much the lighter. The layer is held still too, so the stretch of a heavy atom's bond to one of its light atoms can be several times too low. The layer's copies are spectators, and whatever the equation names is added to them. Every structure has that same count, which stay whole on the slab but are arranged anew, and its energy is taken against the layer alone, as its own search arranged it, which needn't be the lowest way. What is added can squeeze the spectators into the rest of a small cell, which can cost more than on a wide face at this coverage. Only a metal atom that is added, bare or in a complex, may bond to spectators, and not if one of its ligands is their like. Any other bond to one counts as another species, and so as another step. Whether such a layer would form, or last at a process's temperature, isn't tested here. Each reactant and product is at its lowest found, in a cell of its own with the whole layer. But MoO2(acac)2* was sought by landing the free molecule, so a lower form may lie behind a barrier. A path may pass through such a form, and the values still count from the given one.", "the_layer_alone_in_rev-vdW-DF2": {"copies_by_their_bonds": {"H to 3 Mo": 8}}, "search": "The learned potential PET-MAD began 64 scans, tried tops in 64 further arrangements of the spectators, and refined the lowest. DFT tried 3 of its lowest paths, and a lower one may exist. Moves between sites, of the spectators too, are taken to be faster than the step.", "known_errors": ["Against 15 barriers of small molecules on Ru, Rh, Ir and NiAl, derived from measurements (three are those of functionals that match molecular beams, one of them RPBE), the mean absolute error was 0.41 eV (46% of the mean size) in rev-vdW-DF2, 0.50 (55%) in r²SCAN+rVV10, 0.35 (39%) in optB88-vdW and 0.16 (18%) in RPBE. On average rev-vdW-DF2 put the 7 from the gas 0.56 eV (77%) too low, the 5 splittings on the surface 0.29 eV (31%) too low and the 3 recombinations 0.28 eV (22%) too high. In rev-vdW-DF2, 29 differences between them of over 0.2 eV (0.87 on average) were 58% off, and 86% had the right sign. So rev-vdW-DF2 missed our pass mark (0.2 eV and 25%, with differences under 50% off and 85% right in sign). RPBE met it. Trends between faces are barely tested. No measured case had a halogen, a precursor or a large ligand, or was on Mo or a silicide.", "In all 26 whole reactions that were checked against tabulated enthalpies (of metal halides, carbonyls and RuO₄), all four methods put the way from the gaseous precursor to the film too far uphill, by a mean 1.6 to 1.9 eV a molecule (47% to 57% of the mean size). Their spread doesn't show this error, and how it's shared among the steps is unknown.", "That check is of clean faces. Among spectators only two values were checked, water's binding among O on Ru and CO's barrier to burning among O on Rh (with 0.44 of a layer, against the measured 0.5), and the mean absolute error was 0.18 eV (20% of the mean size) in rev-vdW-DF2, 0.33 (37%) in r²SCAN+rVV10, 0.18 (21%) in optB88-vdW and 0.27 (30%) in RPBE. These are too few for a pass.", "A lower arrangement may exist. A fragment that is no step's reactant has seldom had such a start.", "It found one for 1 of the 2 that had none.", "In 14 random cases with no spin in the narrower cells, VASP's r²SCAN+rVV10 gave the saddles' heights over their two ends within 0.008 eV of this program's on average (1.0% of their mean size), and 0.04 eV at worst."], "outcome": "On the lowest proposed path DFT couldn't converge this step's saddle, so the barrier is only an estimate, which may be too high or too low. The top is no stationary point: DFT relaxed it with its reacting coordinates held where PET-MAD's path was highest, and with springs on any other bond within the adsorbate that was about to part. Its distances from the slab were held too, as a first relaxation slid away from that point or was otherwise unsound. ", "top_above_the_free_molecule_eV": {"clean": {"rev-vdW-DF2": -5.96, "r²SCAN+rVV10": -6.57, "optB88-vdW": -5.92, "RPBE": -2.52}}, "entrance": "PET-MAD pressed the molecule through the layer onto the slab and lifted it off in several ways, and DFT relaxed only the highest point of the lowest one or two, with the height of its centre held and springs that keep its bonds from stretching far, which can raise it. A point whose layer then moved by over 0.8 Å is passed over, so the easiest way in may be lower. It lay 2.9 Å from the slab, and at -0.96 eV against the free molecule in rev-vdW-DF2. So no clear barrier over the gas was seen, but the potential may hide one further in. In rev-vdW-DF2 it takes 0.9 eV/Å to hold it there, so it's on a steep slope, and the top lies elsewhere.", "in_rev-vdW-DF2": {"apart": {"MoO2(acac)2*": "Mo to 4 Mo; C to 2 Mo; H to 1 Mo; C to 1 Mo; O to 1 Mo; O to 3 Mo (×2)"}, "at_the_top": {"bonds_to_the_slab_Å": {"Mo1–Mo(s)": [2.42, 2.77, 2.9], "C6–Mo(s)": [2.23], "O7–Mo(s)": [2.16, 2.16], "C8–Mo(s)": [2.41, 2.5], "C10–Mo(s)": [2.13], "O15–Mo(s)": [2.1, 2.22, 2.34], "O30–Mo(s)": [2.07, 2.09], "O31–Mo(s)": [2.07, 2.09, 2.21]}, "own_bonds_Å": {"C2–C6": 1.51, "C6–O7": 1.4, "C6–C8": 1.45, "C8–C10": 1.47, "C10–C11": 1.5, "C10–O15": 1.41, "C16–C20": 1.5, "Mo1–O21": 2.08, "C20–O21": 1.29, "C20–C22": 1.4, "C22–C24": 1.41, "C24–C25": 1.5, "Mo1–O29": 2.06, "C24–O29": 1.29, "Mo1–O30": 1.99, "Mo1–O31": 2.25}, "bader_charge_e": -2.94, "bader_charges_e": {"Mo1": 1.41, "C2": 0.04, "C6": 0.32, "O7": -1.08, "C8": -0.23, "C10": 0.28, "C11": 0.05, "O15": -1.07, "C16": 0.02, "C20": 0.72, "O21": -1.13, "C22": -0.04, "C24": 0.74, "C25": 0.02, "O29": -1.13, "O31": -1.07}, "work_function_eV": {"the_layer_alone": 4.85, "with_it": 3.77}, "to_the_nearest_spectators_Å": ["O31–H(l) 2.68", "C6–H(l) 2.72", "H13–H(l) 2.91"]}}, "notes": ["Past the top further bonds part, to give MoO(acac)* + acac* + O*, so the path doesn't end at the equation's products."], "doubts": ["Some of these results are doubtful; see the notes after them."], "notes_on_the_results": {"doubts": ["In rev-vdW-DF2 1 of 5 starts of MoO2(acac)2* didn't stay as they were. The lowest of those became MoO2(acac)* + acac*, 0.33 eV above the given state, which may be short-lived.", "In rev-vdW-DF2 1 of 4 starts of MoO2(acac)2* on the clean face didn't stay as they were. The lowest of those became MoO(acac)2* + O*, 0.04 eV below the given state, which may be short-lived."]}, "run_times": ["a search for a fragment's layers with the learned potential PET-MAD (142 atoms): 2,122 s on 16 vCPUs (AMD EPYC).", "anneals by molecular dynamics, and relaxations with a learned potential, and not DFT (108 atoms): 107 s on one shared H100.", "relaxations with a learned potential, and not DFT (108 atoms): 2 s on one shared H100.", "rev-vdW-DF2 relaxation of a slab in our DFT code, 4 runs (108 atoms): 71 to 119 s each on 16 vCPUs (AMD EPYC).", "rev-vdW-DF2 single point on a slab in our DFT code, with a search for lower electronic states, 2 runs (108 atoms): 67 to 314 s each on 16 vCPUs (AMD EPYC).", "a search for a fragment's poses with the learned potential PET-MAD (131 atoms): 2,301 s on 16 vCPUs (AMD EPYC).", "a search for a step's saddles with the learned potential PET-MAD, 2 runs (131 to 139 atoms): 2,277 to 7,103 s each on 16 vCPUs (AMD EPYC).", "a search for a fragment's poses among spectators with the learned potential PET-MAD (139 atoms): 1,525 s on 16 vCPUs (AMD EPYC).", "rev-vdW-DF2 search for a saddle and its ends in our DFT code, with the learned potential PET-MAD choosing the steps, 2 runs (139 atoms): 16,749 to 22,723 s each on 16 vCPUs (AMD EPYC, Intel Xeon).", "a run of our DFT code that needed more memory, 2 runs (108 to 139 atoms): 245 to 527 s each on 16 vCPUs (AMD EPYC).", "rev-vdW-DF2 single point on a slab in our DFT code, with a search for lower electronic states, 2 runs (108 to 139 atoms): 233 to 366 s each on 32 vCPUs (AMD EPYC).", "r²SCAN+rVV10 single point on a slab in our DFT code, with a search for lower electronic states, 2 runs (108 to 139 atoms): 252 to 831 s each on 16 vCPUs (AMD EPYC, Intel Xeon).", "optB88-vdW single point on a slab in our DFT code, with a search for lower electronic states, 2 runs (108 to 139 atoms): 94 to 327 s each on 16 vCPUs (AMD EPYC, Intel Xeon).", "RPBE single point on a slab in our DFT code, with a search for lower electronic states, 2 runs (108 to 139 atoms): 73 to 129 s each on 16 vCPUs (AMD EPYC).", "rev-vdW-DF2 relaxation of a held top in our DFT code, with the learned potential PET-MAD choosing the steps (139 atoms): 346 s on 16 vCPUs (Intel Xeon).", "rev-vdW-DF2 force constants of an adsorbate by finite differences in our DFT code, 6 runs (139 atoms): 1,172 to 3,087 s each on 16 vCPUs (AMD EPYC, Intel Xeon)."]}